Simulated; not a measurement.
{"formula": "CdGeAs2", "space_group": "I-42d", "property": "relaxed structure and ground state", "method": {"name": "MS2", "program": "VASP 6.6.1", "in_general": "The crystal is relaxed with density functional theory in VASP, a plane-wave PAW code, using MS2, a meta-GGA functional, with spin. DFT starts from a learned potential's guess (PET-MAD or PET-OMat) where that lies near the starting structure, and from the starting structure too where the guess goes far. A few collinear magnetic orders are tried wherever a moment survives, and the relaxation keeps the starting symmetry unless such an order lowers it. All this is at 0 K, for perfectly ordered crystals, without zero-point energy, spin–orbit coupling, a Hubbard U or long-range dispersion forces. VASP gives the energies, forces and stresses, and our own optimiser moves the atoms and the cell, with the stress corrected for the finite cutoff. In our tests, runs on one structure settled in states up to 0.17 eV per atom apart, and volumes were up to 8% too small."}, "structure": {"cell": {"a": 5.937, "c": 11.236}, "sites": [["Cd", "4a", 0, 0, 0], ["Ge", "4b", 0, 0, 0.5], ["As", "8d", 0.2793, 0.25, 0.125]], "relaxed_in": "MS2", "starting_structure": "a calculated one from the Materials Project", "before_relaxation": {"space_group": "I-42d", "cell": {"a": 5.978, "c": 11.329}, "sites": [["Cd", "4a", 0, 0, 0], ["Ge", "4b", 0, 0, 0.5], ["As", "8d", 0.2788, 0.25, 0.125]]}}, "values": {"volume_Å3_per_atom": 24.75, "density_g_per_cm3": 5.62, "formation_energy_eV_per_atom": -0.079, "band_gap_eV": 0.2, "least_direct_gap_eV": 0.2, "magnetic_order": "none"}, "notes_on_the_results": {"notes": ["Relaxed CdGeAs₂: space group I-42d, 8 atoms in the primitive cell, 24.75 Å³ per atom, 5.62 g/cm³", "Neighbours: Cd has 4 As at 2.63 Å [CdAs₄ tetrahedron, angles 107 to 115°]. Ge has 4 As at 2.43 Å [GeAs₄ tetrahedron]. As has 2 Ge at 2.43 Å and 2 Cd at 2.63 Å.", "Formation energy: −0.079 eV per atom, from hcp Cd (space group P6_3/mmc), Ge (space group Fd-3m) and grey As (space group R-3m).", "Magnetism: no moments survive from a start with parallel spins.", "Band gap (MS2): 0.20 eV, direct, at Γ."]}, "run_times": {"this_calculation": ["VASP, MS2 single point, 3 runs (8 atoms): from 3.3 min (3×3×3 k-mesh, spin-polarised, light settings) to 4.7 min (128 k-points) on 4 vCPUs, summing to 12 min.", "The learned potential PET-OMat, finite-difference Hessian to precondition DFT's relaxation (8 atoms): 12 s on 4 vCPUs (AMD EPYC).", "VASP, MS2 relaxation (8 atoms, 5×5×5 k-mesh, 3 steps): 4.9 min on 16 vCPUs (AMD EPYC).", "VASP, MS2 single point with band energies (8 atoms, 5×5×5 k-mesh, bands at 76 k-points): 5.9 min on 16 vCPUs (AMD EPYC).", "Together these used 3.7 vCPU-hours."]}}